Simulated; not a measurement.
{"formula": "BaCuP2", "space_group": "P2/m", "property": "orbital make-up of the electronic states", "method": {"name": "r²SCAN, with Löwdin's projections of the states", "program": "our DFT code", "known_error": "In our tests on 61 crystals, our DFT code and VASP agreed within 0.05 eV on a centre and 1 point on a share nine times in ten, but another choice of orbitals often changes a share by 10 to 60% of itself, and typically moves a centre by 0.1 eV, or by 0.3 for an early metal's d and 0.7 for a metal's p."}, "notes": ["Our DFT code projects the states on free atoms' orbitals, made orthogonal by Löwdin's method, and our own script averages over energy, so counts and shares are approximate.", "A shell's centre is the mean energy of the middle 80% of its filled states, over all its element's atoms, and its marks are the means around their 10% and 90% points. Its count includes its share of the bonds, so a formally empty shell has one too.", "Energies are from the Fermi level, and states are counted down to −12 eV, or −17 for Ba 5p and P 3p. A shell may have gaps between its marks, so its centre is a mean and needn't be a level. Weight in a distant band can pull a mark far out, and the centre too.", "Densities of states are of both spins, and are converged to about 5%, except beside narrow peaks and in dips. Those at the Fermi level are averaged over about 0.1 eV, so beside a steep edge they take in its tail.", "The rest of the states lies in shells that aren't named, such as most elements' outer s, or in no orbital, as between the atoms. Most metals' empty p shells aren't projected on, so their neighbours' counts and shares take in part of that weight.", "The empty d shell of Ba is projected on for the shares, and not for the counts.", "The d shell of Ba is wide enough to take in part of the neighbours' states, so its weight at the Fermi level can be too high.", "These states are calculated without spin–orbit coupling, which would split Ba 5p."], "values": {"filled_shells": {"Ba 5p": {"electrons_per_atom": 6.0, "centre_eV": -13.65, "lower_mark_eV": -14.2, "upper_mark_eV": -12.5}, "Cu 3d": {"electrons_per_atom": 9.7, "centre_eV": -3.41, "lower_mark_eV": -4.5, "upper_mark_eV": -2.2}, "P 3p": {"electrons_per_atom": 4.1, "centre_eV": -3.28, "lower_mark_eV": -7.1, "upper_mark_eV": -0.7}}, "states_at_the_fermi_level_per_eV_per_atom": 0.25, "mean_states_per_eV_per_atom_in_ranges_from_the_fermi_level": {"−1.5 to 0 eV": 0.4, "−0.3 to 0 eV": 0.32, "0 to 0.3 eV": 0.32, "0 to 1.5 eV": 0.27}, "shares_at_the_fermi_level_percent": {"P 3p": 65, "Ba 5d": 16, "Cu 3d": 9, "the rest": 10}, "states_at_the_fermi_level_per_eV_per_atom_of_its_element": {"Ba 5d": 0.16, "Cu 3d": 0.09, "P 3p": 0.32}}, "structure": {"cell": {"a": 4.989, "b": 4.113, "c": 9.28, "beta": 99.18}, "sites": [["Ba", "1a", 0, 0, 0], ["Ba", "1h", 0.5, 0.5, 0.5], ["Cu", "2m", 0.393, 0, 0.7771], ["P", "2m", 0.0147, 0, 0.614], ["P", "2n", 0.483, 0.5, 0.8796]], "relaxed_in": "r²SCAN", "starting_structure": "a calculated one from the Alexandria database"}, "ground_state": {"method": "r²SCAN", "program": "our DFT code", "energy_above_hull_meV_per_atom": 103, "magnetic_order": "none"}, "notes_on_the_results": {"notes": ["Within 1.5 eV of the Fermi level the density of states, per eV and atom and averaged over about 0.1 eV, is highest (0.57) at −0.80 eV. It stays above half of that from −1.23 to −0.12 eV. Within 1.5 eV of the Fermi level it is lowest (0.17) at +0.50 eV."]}, "run_times": {"this_property": ["Our DFT code, r²SCAN single point with density of states, 2 runs (8 atoms, 252 k-points, 1,456-point k-mesh for the density of states): 32 to 52 s each on 16 vCPUs (Intel Xeon).", "Of these, the runs added for the analysis of the shells (methods run: r²SCAN) used 8.5 vCPU-minutes.", "Of these, the runs added for the analysis of the Fermi level (methods run: r²SCAN) used 14 vCPU-minutes.", "A calculation may also rest on runs that weren't added for it."]}}